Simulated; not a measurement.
{"formula": "PbMgMnBr6", "space_group": "P-31c", "property": "refractive index and optical absorption", "method": {"name": "r²SCAN+U+rVV10 by independent particles, moved to HSE06's gap, without excitons, local fields, phonons or spin–orbit coupling", "program": "dft", "known_error": "We have no test on magnets, and in our tests on 54 other crystals with direct gaps over 1.2 eV, it missed the refractive index measured below the gap by 3% on average."}, "notes": ["In a magnet one shift for all transitions is crude, and those within an ion's own shell, which colour many such crystals, are missing. If p, d or f levels of Pb form a band edge, spin–orbit coupling mixes them, which can brighten a weak or forbidden transition, though not one that parity forbids, and can shrink the spread between polarisations.", "Spin–orbit coupling, which is left out, narrows the band gap by an estimated 0.87 eV, and may move the onsets by as much. A solar cell's efficiency could be far from this one.", "The onsets share the error of HSE06's gap. In our tests on 44 magnetic insulators of 3d metals, HSE06 missed the measured gap, mostly an edge of absorption, by 0.7 eV on average, and was usually too wide.", "Coordinates of k are in the reciprocal axes of the conventional cell.", "The remaining notes are on the crystal's structure and ground state.", "In our tests on five chlorides and bromides, the gap in r²SCAN with a U was up to 1.5 eV too narrow.", "With spin–orbit coupling a gap in r²SCAN+U+rVV10 is usually too narrow, so it needn't be nearer the real one than the gap without.", "r²SCAN+U+rVV10 can choose the wrong magnetic order, or give one to a crystal that really has none."], "values": {"refractive_index_at_long_wavelengths": 2.04, "electronic_permittivity": 4.17, "refractive_index_at_589_nm": 2.12, "birefringence_at_long_wavelengths": 0.001, "birefringence_at_589_nm": 0.001, "abbe_number": 18, "onset_of_direct_absorption_at_1_per_μm_eV": 4.08, "onset_above_band_gap_eV": 0.08, "onset_of_direct_absorption_at_10_per_μm_eV": 4.3, "direct_absorption_at_589_nm_per_μm": 0, "efficiency_of_an_ideal_solar_cell_0.5_μm_thick_by_direct_absorption_percent": 0.0}, "structure": {"cell": {"a": 6.882, "c": 12.926}, "sites": [["Pb", "2b", 0, 0, 0], ["Mg", "2c", "1/3", "2/3", 0.25], ["Mn", "2d", "2/3", "1/3", 0.25], ["Br", "12i", -0.0019, 0.3619, 0.6322]], "relaxed_in": "r²SCAN+U+rVV10 (U = 1.7 eV on Mn)", "starting_structure": "a calculated one from the Alexandria database"}, "ground_state": {"method": "r²SCAN+U+rVV10", "program": "dft", "energy_above_hull_meV_per_atom": 33, "magnetic_order": "antiferromagnetic"}, "notes_on_the_results": {"notes": ["Every transition is moved up by 0.52 eV, which makes the least direct gap 4.02 eV, as in HSE06. That is also its band gap, to within 0.02 eV.", "The transition across r²SCAN+U+rVV10's least direct gap, at a point near k = (0.33, 0.33, 0.42), is weak: its Kane energy 2|p|²/m is 0.32 eV, as a mean over polarisations (0.48 across c and 0.00 along c). The first transition at that point whose mean Kane energy is 1 eV or more lies 0.19 eV higher.", "Some polarisation reaches 1 per μm at 4.06 eV, and at 4.23 eV all of them do, a spread of 0.17 eV. By axis, it is first reached at 4.06 eV across c and 4.23 eV along c.", "Up to 11 eV, the mean ε₂, smoothed by 0.1 eV, has peaks of 6.6 at 5.8 eV and 4.9 at 10.3 eV."]}, "run_times": {"this_property": ["HSE06 single point with band energies (18 atoms, 12 k-points, bands at 5 k-points, spin-polarised): 2.5 min on 16 vCPUs (Intel Xeon).", "r²SCAN+U+rVV10 single point with independent-particle optics (18 atoms, 75 k-points, 185 bands, k·p interpolation between the k-points, spin-polarised): 1.7 min on 16 vCPUs (Intel Xeon).", "r²SCAN+U+rVV10 single point with independent-particle optics (18 atoms, 75 k-points, 1 k-point for the optics, 56 empty bands, spin-polarised): 67 s on 16 vCPUs (Intel Xeon).", "Together these used 85 vCPU-minutes."]}}